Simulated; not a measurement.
{"formula": "Pt2TiSn", "space_group": "Cmcm", "property": "electric field gradients and quadrupole couplings", "method": {"name": "r²SCAN", "program": "dft", "known_error": "These runs use's own PAW data, which differ from the ground state's."}, "notes": ["The gradients are for atoms at rest. Vzz is the tensor's principal value of largest size. A coupling is the size of eQVzz/h, for the isotope's tabulated quadrupole moment Q (Stone, IAEA, INDC(NDS)-0833, 2021).", "Spin–orbit coupling is left out, which can move the gradients at and beside Pt and Sn. In our tests it moved some heavy elements' by next to nothing, and Bi's in Bi₂Se₃ by over half.", "We haven't compared a gradient at Pt with measurement, so the known error doesn't cover it."], "caution": "Some of these results are doubtful; see the notes after them.", "structure": {"cell": {"a": 3.201, "b": 12.894, "c": 6.794}, "sites": [["Pt", "8f", 0, 0.1047, 0.0389], ["Ti", "4c", 0, 0.4745, 0.25], ["Sn", "4c", 0, 0.7452, 0.25]], "relaxed_in": "r²SCAN", "starting_structure": "a calculated one from the Alexandria database"}, "values": {"sites": {"Pt": {"Vzz_1e21_V_per_m2": 13.9, "asymmetry": 0.52, "Vzz_axis": "along a"}, "Ti": {"Vzz_1e21_V_per_m2": 3.58, "asymmetry": 0.71, "isotope": "49Ti", "quadrupole_coupling_size_MHz": 21.4, "highest_NQR_line_MHz": 4.35}, "Sn": {"Vzz_1e21_V_per_m2": 12.5, "asymmetry": 0.93}}}, "ground_state": {"method": "r²SCAN", "program": "dft", "energy_above_hull_meV_per_atom": 109, "magnetic_order": "none"}, "notes_on_the_results": {"notes": ["By Löwdin's projections in the DFT code, Pt's d orbitals hold 9.01 electrons, and dxy + dx²−y² − (dxz + dyz)/2 − dz² is −0.04, with z along the axis of Vzz. These counts move charge from anions to cations, so they compare only between sites with like neighbours, and to about 0.03 electron. A positive imbalance makes Vzz more positive, but uneven p orbitals, which aren't counted, often outweigh it.", "The gradient at Pt is what is left of large parts that cancel.", "At Ti and Sn, a coarser mesh of k-points may change the gradient by up to a quarter, or by 0.04 × 10²¹ V/m² where it is small.", "Where the asymmetry is near 1, Vzz's sign and axis say little."]}, "run_times": {"this_property": ["r²SCAN single point with electric field gradients (8 atoms, 3,000 k-points): 96 s on 4 vCPUs (Intel Xeon).", "r²SCAN single point with electric field gradients on a coarser k-mesh as a check (8 atoms, 1,536 k-points): 99 s on 4 vCPUs (Intel Xeon).", "r²SCAN single point (8 atoms, 600 k-points): 63 s on 4 vCPUs (Intel Xeon).", "Together these used 17 vCPU-minutes."]}}